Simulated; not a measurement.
{"material": "amorphous Al₇₆Si₂₄ oxynitride with 37% N", "family": "silicate glasses and oxynitrides", "design": {"base": "Al", "second": "Si", "second_percent": 24, "third": null, "third_percent": 0, "fourth": null, "fourth_percent": 0, "nitrogen": 37}, "nominal_atomic_percent": {"Al": 32.11, "N": 21.37, "O": 36.39, "Si": 10.14}, "method": "The learned potential PET-MAD-S 1.6 cooled 6 melts of about 99 atoms (starting temperature 3800 to 4400 K) at 85 to 96 K/ps, with its pressure corrected to DFT's, to 45% of their starting temperature, and then to 300 K in a few ps. r²SCAN+rVV10 then relaxed each glass's atoms and volume at 0 K. Springs kept the hot anions from pairing. So fast a quench leaves more disorder than a real glass has, and the composition may really crystallise or unmix. VASP then calculated the cells in r²SCAN+rVV10 at one k-point, without spin. A cell counts as relaxed if no force is over 0.15 eV/Å. A learned potential proposes how the ions follow a strain or a field, and directions in which it slides are pinned. That can leave one cell's modulus a fifth too high. The moduli are Voigt's averages, an upper bound. Neighbours are counted within 1.32 times the cation's usual distance to its three nearest anions, and their means are over the cations. The mean bond length averages each kind of bond's median. The formation energy is from the elements' crystals and molecules, whose runs had their own cutoff and k-meshes, with no correction. The electrons' responses are plain r²SCAN's. The spectrum is of independent electrons on a finer mesh, with the empty bands raised by HSE06's shift. Tauc's line is fitted where α is 30,000 to 200,000 per cm, and no gap is given where it ends well below the cells' lowest transitions. The index is at 633 nm, from ε∞ in a finite field, with that spectrum's dispersion.", "check_against_measurements": {"summary": "Against measurements on dense films and bulk glasses of oxides and oxynitrides, this method's mean error, and its root-mean-square error in a change, were: density 1% low and 5% (45 cases); Young's modulus 18% low and 21% (29 cases); index 1% high and 3% (34 cases); dielectric constant κ 3% low and 37% (76 cases); Tauc gap 13% low and 23% (31 cases, and 1 with no value). Over amorphous materials of all sorts, they were 1% high and 2% for 50 bond lengths, and 1% high and 13% for 53 coordination numbers. No formation energy or thermal conductivity was compared.", "properties": {"density": {"bar": "met", "least_change_taken_as_resolved": "12%"}, "Young's modulus": {"bar": "missed, with an error in a change of 21% (23% among films), against a bar of 11% and 64% for predicting no change", "least_change_taken_as_resolved": "26%"}, "refractive index": {"bar": "missed, with an error in a change of 4.1% among films, against a bar of 3.5% and 19% for predicting no change", "least_change_taken_as_resolved": "7%"}, "dielectric constant κ": {"bar": "missed, with an error in a change of 37% (45% among films), against a bar of 15% and 90% for predicting no change", "least_change_taken_as_resolved": "57%"}, "Tauc gap": {"bar": "missed, with an error in a change of 23%, against a bar of 9% and 39% for predicting no change", "least_change_taken_as_resolved": "26%"}, "mean bond length": {"bar": "missed, with an error in a change of 2.7% among films, against a bar of 2% and 22% for predicting no change", "least_change_taken_as_resolved": "4%"}, "mean coordination number": {"bar": "missed, with an error in a change of 13% (15% among films), against a bar of 10% and 69% for predicting no change", "least_change_taken_as_resolved": "17%"}}}, "density_g_per_cm3": {"mean": 3.062, "standard_error": 0.036, "cells": 6}, "youngs_modulus_gpa": {"mean": 183.27, "standard_error": 11.294, "cells": 6}, "refractive_index": {"mean": 1.815, "standard_error": 0.01, "cells": 4}, "static_dielectric_constant": {"mean": 8.541, "standard_error": 0.225, "cells": 4}, "tauc_gap_ev": {"mean": 4.848, "standard_error": 0.037, "cells": 4}, "mean_coordination": {"mean": 4.283, "standard_error": 0.031, "cells": 6}, "mean_bond_length_angstrom": {"mean": 1.809, "standard_error": 0.003, "cells": 6}, "formation_energy_ev_per_atom": {"mean": -2.403, "standard_error": 0.006, "cells": 6}, "reuss_lower_bound_on_youngs_modulus_gpa": 168.309, "neighbours": {"Al": {"N": {"number": 1.696, "median_distance_angstrom": 1.883}, "O": {"number": 2.67, "median_distance_angstrom": 1.818}}, "N": {"Al": {"number": 2.551, "median_distance_angstrom": 1.883}, "Si": {"number": 1.047, "median_distance_angstrom": 1.72}}, "O": {"Al": {"number": 2.361, "median_distance_angstrom": 1.818}, "Si": {"number": 0.5, "median_distance_angstrom": 1.651}}, "Si": {"N": {"number": 2.217, "median_distance_angstrom": 1.72}, "O": {"number": 1.8, "median_distance_angstrom": 1.651}}}, "spectrum": {"note": "Near and below the gap it includes the defect states that so fast a quench leaves.", "photon_energy_ev": [3.8, 4.3, 4.8, 5.3, 5.8, 6.3, 6.8, 7.3, 7.8], "epsilon_2": [0.0, 0.013, 0.033, 0.099, 0.271, 0.433, 0.71, 1.073, 1.477]}, "notes_on_the_results": {"remarks": ["HSE06's highest filled and lowest empty levels at Γ, which may be a defect's, lie 4.43, 4.13, 3.96, 4.25 eV apart in the cells. It puts the six levels on each side of the gap 0.93 eV further apart, on average, than r²SCAN does.", "Tauc's line is fitted to the cells' mean r²SCAN spectrum of independent electrons, raised by that much, where α is 30,000 to 200,000 cm⁻¹. α first reaches 10,000 cm⁻¹ at 5.00 eV and 100,000 cm⁻¹ at 6.70 eV.", "The cells' own indices are 1.819, 1.819, 1.787, 1.834, and those cells' mean density is 3.088 g/cm³."]}, "run_times": ["melt and quench on the learned potential PET-MAD-S 1.6 (with VASP's single points, to correct its pressure), 6 runs (97 to 104 atoms): 6,340 to 9,197 s each on 4 vCPUs (AMD EPYC).", "r²SCAN+rVV10 relaxation in VASP, 6 runs (97 to 104 atoms): 291 to 444 s each on 16 vCPUs (AMD EPYC).", "r²SCAN response to a field in VASP, 4 runs (97 to 102 atoms): 671 to 1,123 s each on 16 vCPUs (AMD EPYC).", "r²SCAN+rVV10 force constants in VASP, 4 runs (97 to 102 atoms): 355 to 1,195 s each on 16 vCPUs (AMD EPYC, Intel Xeon).", "r²SCAN+rVV10 elastic constants in VASP, 6 runs (97 to 104 atoms): 546 to 845 s each on 16 vCPUs (AMD EPYC).", "HSE06 levels in VASP, 4 runs (97 to 102 atoms): 74 to 148 s each on 16 vCPUs (AMD EPYC).", "r²SCAN optical spectrum in VASP, 4 runs (97 to 102 atoms): 403 to 548 s each on 16 vCPUs (AMD EPYC)."]}